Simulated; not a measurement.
{"fragment": "CoCl2", "formula": "CoCl2", "covered_by": "CH3*, 8 in the cell, or 6.8 a nm²", "face": "CoSi(100)", "about": "Part of a network of reactions for the thermal atomic layer deposition of CoSi on itself. The slab was cut from the crystal at rev-vdW-DF2's lattice (a = 4.419 Å), and is 7.5 Å thick, with its lowest 50% of atoms held and Co and Si outermost. In rev-vdW-DF2 it had the lowest surface energy, by only 1 to 3%, of 29 endings of 6 low-index faces that aren't polar, each in its smallest cell, at chemical potentials midway between those of the film's equilibria with its two neighbouring solids. In rev-vdW-DF2's tests of this slab with Cl, CO and an adatom, a finer k-mesh than the energies' moved an energy of adsorption by up to 0.008 eV (0.5%), a wider cell (where the site was the same) by 0.005 eV (0.3%), and more held layers by 0.01 eV (0.7%), where the percentages are of those energies' mean size. The clean slab has no moment in rev-vdW-DF2, but r²SCAN+rVV10 has a magnetic state that is 20 meV an atom lower, which isn't used.", "method": "Plane-wave PAW DFT in our DFT code. rev-vdW-DF2 made the structures and vibrations, from starts that learned potentials proposed, and r²SCAN+rVV10, optB88-vdW and RPBE are single points on those structures. optB88-vdW is close kin to rev-vdW-DF2, so their agreement shows little. RPBE has no dispersion, so it binds large fragments too weakly, to the slab and to each other. A star marks what is adsorbed. Energies are electronic, with no zero-point energy unless they say so. PET-MAD ran with D3 dispersion. The slab is Co48Si48, with its lowest 48 atoms held, in a cell of 1.17 nm² by 25 Å, with a dipole correction. Its k-mesh is 2×2 shifted for structures and 3×3 for energies, which are extrapolated from a Gaussian smearing of 0.2 eV. Each energy had a search for lower electronic states. rev-vdW-DF2's also tested for a magnet, and the other methods have spin only where it found one. In a bond or a structure the slab's atoms are marked (s) and the layer's (l), and z is from the slab's highest atom under the layer alone. Atoms count as bonded within 1.22 times the sum of their covalent radii plus 0.1 Å, and hollows of different stacking aren't told apart. Wavenumbers are with the slab held still, so by the reduced mass the stretch of a bond to one of its atoms is too low, by up to about half where that atom is much the lighter. The layer is held still too, so the stretch of a heavy atom's bond to one of its light atoms can be several times too low. The layer's copies are spectators, and whatever the equation names is added to them. Every structure has that same count, which stay whole on the slab but are arranged anew, and its energy is taken against the layer alone, as its own search arranged it, which needn't be the lowest way. What is added can squeeze the spectators into the rest of a small cell, which can cost more than on a wide face at this coverage. Only a metal atom that is added, bare or in a complex, may bond to spectators, and not if one of its ligands is their like. Any other bond to one counts as another species, and so as another step. Whether such a layer would form, or last at a process's temperature, isn't tested here.", "the_layer_alone_in_rev-vdW-DF2": {"copies_by_their_bonds": {"C to 1 Co and 1 Si; H to 1 Co": 4, "C to 1 Co": 2, "C to 1 Si": 2}}, "known_errors": ["Against 9 binding energies of H, O and small molecules on Ru, Rh and Ir, derived from measurements, the mean absolute error was 0.33 eV (29% of the mean size) in rev-vdW-DF2, 0.49 (43%) in r²SCAN+rVV10, 0.33 (29%) in optB88-vdW and 0.29 (25%) in RPBE. In rev-vdW-DF2, all of them were too strong. RPBE's error is mostly that of NH₃ and two alkanes, which it binds too weakly or not at all. In rev-vdW-DF2, 7 differences between them of over 0.2 eV (0.61 on average) were 25% off, and 100% had the right sign. So rev-vdW-DF2 missed our pass mark (0.2 eV and 25%, with differences under 50% off and 85% right in sign). Trends between faces are barely tested. No measured case had a halogen, a precursor or a large ligand, or was on Mo or a compound.", "In all 26 whole reactions that were checked against tabulated enthalpies (of metal halides, carbonyls and RuO₄), all four methods put the way from the gaseous precursor to the film too far uphill, by a mean 1.6 to 1.9 eV a molecule (47% to 57% of the mean size). Their spread doesn't show this error, and how it's shared among the steps is unknown.", "That check is of clean faces. Among spectators only two values were checked, water's binding among O on Ru and CO's barrier to burning among O on Rh (with 0.44 of a layer, against the measured 0.5), and the mean absolute error was 0.18 eV (20% of the mean size) in rev-vdW-DF2, 0.33 (37%) in r²SCAN+rVV10, 0.18 (21%) in optB88-vdW and 0.27 (30%) in RPBE. These are too few for a pass.", "A lower arrangement may exist. A fragment that is no step's reactant has seldom had such a start.", "Of 161 random states and tops on covered faces, a search twice as long from another seed found one lower by over 0.1 eV for 29 (18%), by 1.12 eV at most, and only a higher one for 25. It found one for 1 of the 2 that had none.", "In 14 random cases with no spin in the narrower cells, VASP's r²SCAN+rVV10 gave the saddles' heights over their two ends within 0.008 eV of this program's on average (1.0% of their mean size), and 0.04 eV at worst."], "search": "The learned potential PET-MAD relaxed 56 starts, and then 32 changes to the lowest. The starts brought the free molecule down onto the layer or into a hole in it, or took its poses from the clean face, so a lower form may lie behind a barrier. Some were set aside, as a spectator rose out of contact with the slab (2 starts). Another learned potential relaxed the lowest again. DFT relaxed 6 of the proposed structures.", "reaction": "CoCl2(g) → CoCl2*", "its_energy_eV": {"covered": {"rev-vdW-DF2": -2.74, "r²SCAN+rVV10": -1.99, "optB88-vdW": -2.73, "RPBE": -0.87, "range": "1.87 eV, 90% of their mean size (0.75 eV without RPBE)", "signs": "agree"}, "clean": {"rev-vdW-DF2": -3.98, "r²SCAN+rVV10": -3.44, "optB88-vdW": -3.85, "RPBE": -2.61}}, "rise_from_the_clean_face_eV": {"rev-vdW-DF2": 1.24, "r²SCAN+rVV10": 1.45, "optB88-vdW": 1.12, "RPBE": 1.73, "range": "0.61 eV, 44% of their mean size (0.33 eV without RPBE)", "signs": "agree"}, "entrance": "PET-MAD pressed the molecule through the layer onto the slab and lifted it off in several ways, and DFT relaxed only the highest point of the lowest one or two, with the height of its centre held and springs that keep its bonds from stretching far, which can raise it. A point whose layer then moved by over 0.8 Å is passed over, so the easiest way in may be lower. It lay 4.9 Å from the slab, and at -0.62 eV against the free molecule in rev-vdW-DF2. So no clear barrier over the gas was seen, but the potential may hide one further in. The layer moved by up to 0.3 Å in that relaxation, so a point further in may lie higher.", "in_rev-vdW-DF2": {"bonded": "Co to 3 Co and 2 Si; Cl to 1 Co (×2)", "bonded_on_the_clean_face": "Co to 3 Co and 2 Si; Cl to 1 Co (×2)", "bonds_to_the_slab_Å": {"Co1–Si(s)": [2.2, 2.21], "Co1–Co(s)": [2.44, 2.67, 2.72], "Cl2–Co(s)": [2.29], "Cl3–Co(s)": [2.28]}, "own_bonds_Å": {"Co1–Cl2": 2.22, "Co1–Cl3": 2.18}, "bader_charge_e": -0.92, "bader_charges_e": {"Co1": 0.07, "Cl2": -0.49, "Cl3": -0.5}, "work_function_eV": {"the_layer_alone": 4.32, "with_it": 4.9}, "wavenumbers_cm-1": "110 137 151 183 191 205 224 297 346", "to_the_nearest_spectators_Å": ["Cl3–H(l) 2.46", "Co1–H(l) 2.55", "Cl3–H(l) 2.56"], "structure_Å": "Co1 0.00 0.00 0.87; Cl2 0.96 1.66 1.99; Cl3 -1.77 -0.67 1.96; Co(s) 0.17 -1.74 -1.14; Si(s) -0.90 0.60 -1.04; Si(s) 1.85 -0.23 -0.32; Co(s) 0.84 1.97 -0.28; Co(s) -2.22 -1.11 -0.23; H(l) -1.53 -3.07 2.47; H(l) 0.76 -2.30 1.66; H(l) -1.95 1.88 2.04"}, "run_times": ["a search for a fragment's layers with the learned potential PET-MAD (168 atoms): 8,293 s on 16 vCPUs (AMD EPYC).", "anneals by molecular dynamics, and relaxations with a learned potential, and not DFT (128 atoms): 125 s on one shared H100.", "relaxations with a learned potential, and not DFT, 2 runs (128 to 131 atoms): 2 s each on one shared H100.", "rev-vdW-DF2 relaxation of a slab in our DFT code, 11 runs (128 to 131 atoms): 115 to 798 s each on 16 vCPUs (AMD EPYC, Intel Xeon).", "rev-vdW-DF2 single point on a slab in our DFT code, with a search for lower electronic states, 4 runs (128 to 131 atoms): 27 to 776 s each on 16 vCPUs (AMD EPYC, Intel Xeon).", "a search for a fragment's poses with the learned potential PET-MAD (99 atoms): 795 s on 16 vCPUs (AMD EPYC).", "a search for a fragment's poses among spectators with the learned potential PET-MAD (131 atoms): 1,063 s on 16 vCPUs (AMD EPYC).", "r²SCAN+rVV10 single point on a slab in our DFT code, with a search for lower electronic states, 3 runs (128 to 131 atoms): 182 to 601 s each on 16 vCPUs (AMD EPYC, Intel Xeon).", "optB88-vdW single point on a slab in our DFT code, with a search for lower electronic states, 2 runs (128 to 131 atoms): 59 to 158 s each on 16 vCPUs (AMD EPYC, Intel Xeon).", "RPBE single point on a slab in our DFT code, with a search for lower electronic states, 2 runs (128 to 131 atoms): 48 to 68 s each on 16 vCPUs (AMD EPYC).", "rev-vdW-DF2 force constants of an adsorbate by finite differences in our DFT code (131 atoms): 773 s on 16 vCPUs (Intel Xeon).", "rev-vdW-DF2 relaxation with a molecule's height held in our DFT code, with the learned potential PET-MAD choosing the steps, 2 runs (131 atoms): 414 to 1,053 s each on 16 vCPUs (AMD EPYC, Intel Xeon).", "rev-vdW-DF2 single point on a slab in our DFT code, with a search for lower electronic states (131 atoms): 543 s on 32 vCPUs (Intel Xeon).", "optB88-vdW single point on a slab in our DFT code, with a search for lower electronic states (131 atoms): 411 s on 32 vCPUs (AMD EPYC).", "RPBE single point on a slab in our DFT code, with a search for lower electronic states (131 atoms): 763 s on 32 vCPUs (AMD EPYC)."]}